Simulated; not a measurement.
{"formula": "Sc8Ag2Sn", "space_group": "C2/m", "property": "Bader charges", "method": {"name": "r²SCAN, with Bader's analysis of the density", "program": "our DFT code", "known_error": "In our tests on over 100 crystals, our DFT code's and VASP's mean charges of an element differed by 0.01 e in the median, and by about 0.3 e at most, in perchlorates, where our DFT code's match a calculation with all the electrons."}, "notes": ["Sites are numbered by element in the order of the structure's list, and are given only where an element's atoms differ by 0.05 e or more.", "A Bader charge is not an oxidation state: in a salt it's usually smaller, and in an alloy it also counts how the atoms share the space.", "Our own script averages the atoms' charges, and gives any maximum of the density on a bond between two like atoms of a non-metal or metalloid to those atoms.", "Electrons between the atoms, as in an electride, count as an atom's unless the density has a maximum there.", "The values leave out spin–orbit coupling."], "caution": "The crystal's structure or ground state is in some doubt; see the notes after the results.", "structure": {"cell": {"a": 15.566, "b": 4.714, "c": 7.563, "beta": 116.47}, "sites": [["Sc", "4i", 0.0996, 0, 0.464], ["Sc", "4i", 0.185, 0, 0.9581], ["Sc", "4i", 0.3397, 0, 0.7724], ["Sc", "4i", 0.4479, 0, 0.2636], ["Ag", "4i", 0.2977, 0, 0.3649], ["Sn", "2a", 0, 0, 0]], "relaxed_in": "r²SCAN", "starting_structure": "a calculated one from the Alexandria database"}, "values": {"mean_charges_e": {"Sc": 0.95, "Ag": -2.5, "Sn": -2.32}, "charges_of_unlike_sites_e": {"Sc1": 1.05, "Sc2": 0.99, "Sc3": 0.88, "Sc4": 0.88}, "mean_basin_volumes_Å3": {"Sc": 16.6, "Ag": 35.1, "Sn": 42.6}, "electrons_outside_the_atoms_per_formula_unit": 0.3}, "ground_state": {"method": "r²SCAN", "program": "our DFT code", "energy_above_hull_meV_per_atom": 53, "magnetic_order": "antiferromagnetic"}, "notes_on_the_results": {"notes": ["The density has maxima away from the nuclei, whose 0.30 electrons per formula unit belong to no atom.", "The remaining notes are on the crystal's structure and ground state.", "DFT often gives a metal weak moments that the real one lacks, so this one's may not be real."]}, "run_times": {"this_property": ["Our DFT code, r²SCAN single point with Bader charges (22 atoms, 240 k-points, spin-polarised): 3.1 min on 16 vCPUs (AMD EPYC)."]}}